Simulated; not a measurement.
{"formula": "C6H10AuCl", "space_group": "P4_1", "property": "Mössbauer parameters", "of": {"nucleus": "197Au"}, "method": {"name": "r²SCAN+rVV10", "program": "dft", "known_error": "Those of linear gold(I) were 11 to 38% too small, and those of square-planar gold(III) up to 1.9 mm/s off, most of all where the measured one is near zero."}, "notes": ["Spin–orbit coupling is left out, which can move the gradients at and beside Au. In our tests it moved some heavy elements' by next to nothing, and Bi's in Bi₂Se₃ by over half.", "The remaining notes are on the crystal's structure and ground state.", "In a crystal of molecules, the gap in r²SCAN+rVV10 was typically 35 to 45% narrower than by G₀W₀ in our tests.", "With spin–orbit coupling a gap in r²SCAN+rVV10 is usually too narrow, so it needn't be nearer the real one than the gap without."], "structure": {"cell": {"a": 8.27, "c": 10.984}, "sites": [["Au", "4a", 0.0865, 0.1106, -0.0025], ["C", "4a", 0.024, 0.6684, 0.7777], ["C", "4a", 0.0821, 0.236, 0.3132], ["C", "4a", 0.1271, 0.5304, 0.7483], ["C", "4a", 0.1696, 0.7688, 0.1145], ["C", "4a", 0.2671, 0.5125, 0.8382], ["C", "4a", 0.3031, 0.6575, 0.1616], ["H", "4a", 0.0518, 0.4218, 0.7509], ["H", "4a", 0.0872, 0.8003, 0.1888], ["H", "4a", 0.0958, 0.7083, 0.0451], ["H", "4a", 0.1712, 0.5445, 0.655], ["H", "4a", 0.2215, 0.4776, 0.9276], ["H", "4a", 0.2485, 0.5485, 0.1995], ["H", "4a", 0.2829, 0.3721, 0.4833], ["H", "4a", 0.3329, 0.6261, 0.847], ["H", "4a", 0.3499, 0.4188, 0.8066], ["H", "4a", 0.377, 0.386, 0.3389], ["Cl", "4a", 0.1191, 0.7217, 0.4393]], "relaxed_in": "r²SCAN+rVV10", "starting_structure": "a measured one from the Crystallography Open Database"}, "values": {"sites": {"Au": {"isomer_shift_mm_per_s": null, "quadrupole_splitting_mm_per_s": -5.46, "Vzz_1e21_V_per_m2": -46.8, "asymmetry": 0.79, "Vzz_axis": "towards a neighbouring Cl"}}}, "ground_state": {"method": "r²SCAN+rVV10", "program": "dft", "energy_above_hull_meV_per_atom": 158, "magnetic_order": "none"}, "notes_on_the_results": {"notes": ["The parameters are for atoms at rest. Velocities are for the γ ray of 77.3 keV. The splitting has the sign of eQVzz, for the ground level's tabulated quadrupole moment Q of +547 mb (Stone, IAEA, INDC(NDS)-0833, 2021).", "At Au the isomer shift comes out as +1.89 mm/s.", "By Löwdin's projections in the DFT code, Au's d orbitals hold 9.56 electrons, and dxy + dx²−y² − (dxz + dyz)/2 − dz² is +0.31, with z along the axis of Vzz. These counts move charge from anions to cations, so they compare only between sites with like neighbours, and to about 0.03 electron. A positive imbalance makes Vzz more positive, but uneven p orbitals, which aren't counted, often outweigh it.", "The isomer shift is against a source in Pt, from the density at the nucleus by a straight line that is fitted to the measured shifts of 12 sites. It misses those by nearly a fifth of their range, so the shift isn't given as a value.", "The remaining notes are on the crystal's structure and ground state.", "Its volume ends 5% smaller than in the measured structure from which it began. The calculation leaves out thermal and zero-point expansion."]}, "run_times": {"this_property": ["r²SCAN+rVV10 single point with electric field gradients (72 atoms, 64 k-points): 3.1 min on 4 vCPUs (Intel Xeon).", "r²SCAN+rVV10 single point (72 atoms, 64 k-points): 39 s on 16 vCPUs (AMD EPYC).", "Together these used 23 vCPU-minutes."]}}